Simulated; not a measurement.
{"material": "amorphous Ta₀.₆Si₀.₄O₂.₃ on 4H-SiC", "family": "amorphous insulators on GaN and silicon carbide", "design": {"channel": "4H-SiC", "host": "Ta", "guest": "Si", "share": 0.4, "nitrogen": 0}, "what": "one cell of amorphous Ta₀.₆Si₀.₄O₂.₃", "formula": "Ta18O69Si12", "method": "Quenched from the melt with the learned potential PET-MAD, which also gave the vibrations, and relaxed with its cell in r²SCAN (our DFT code). The gap with vibrations is from one snapshot, so its difference from the gap at rest is noisy. A gap is at Γ. It passes over one filled level for every 20 anions, and up to as many empty ones that are spread over fewer than ten atoms. The optical permittivity is from r²SCAN in VASP.", "check_against_measurements": {"summary": "Barriers for holes were compared with 18 photoemission values from three groups, mostly of simple oxides on GaN. A change of insulator within one group's values was 0.63 eV off, against 1.03 eV for predicting no change, but among the metal oxides alone it was hardly better than predicting no change. Barriers for electrons failed the same check (1.6 eV off, no better than no change), and oxynitrides, the interface's own dipole and the other properties are unchecked.", "properties": {"barrier for holes": {"bar": "missed, with an error in a change of 0.63 eV, where 0.5 was allowed and predicting no change gives 1.03", "least_change_taken_as_resolved": "0.65 eV"}}, "failed": {"barrier for electrons": "an error in a change of 1.63 eV, against a bar of 0.50 and 1.60 for predicting no change"}}, "known_limit": "Against 12 measured cases on GaN and SiC, ten of this method's conduction edges were within about 0.8 eV, as often high as low. MgO's was about 3 eV too low, and that of an oxide of Al and Ti 1.5 eV too high. So a change in the barrier for electrons between insulators was no better than predicting none.", "caveats": ["By our own rule, a cell is partly crystallised if its cations' strongest Bragg peak is over half a perfect crystal's. Glassy ones have 0.15 to 0.4 of it, and some lie between.", "The hybrid's gaps of these glasses can miss those of real films by about 2 eV either way. Silica's is 9.9 eV against a measured 8.9 (Afanas'ev and Stesmans, 2000), and MgO's barriers on GaN are 2.3 eV for holes and 0.1 for electrons, against a measured 1.2 and 2.8 (Supardan and colleagues, 2019)."], "quench_ps": 13.8, "partly_crystallised": false, "density_g_cm3": 5.148, "optical_permittivity_zz": 3.117, "gap_ev": {"r2scan": 4.357, "hse06": 5.474, "dielectric_dependent_pbe0": 6.931, "dielectric_dependent_pbe0_with_vibrations": 6.562}, "cations": {"Si": {"anions_around": 4.0, "median_bond_angstrom": 1.625}, "Ta": {"anions_around": 5.444, "median_bond_angstrom": 1.931}}, "largest_force_left_ev_angstrom": 0.054, "structure_from_learned_potential": {"lattice_angstrom": [[11.44, 0.0, 0.0], [0.0, 11.44, 0.0], [0.0, 0.0, 11.44]], "sites_fractional": [["O", 0.6389, 0.9303, 0.0274], ["Si", 0.3231, 0.7766, 0.0031], ["Ta", 0.4046, 0.948, 0.6433], ["O", 0.963, 0.6126, 0.0391], ["O", 0.348, 0.4842, 0.3067], ["O", 0.3583, 0.3014, 0.666], ["O", 0.9513, 0.4127, 0.9256], ["Si", 0.4763, 0.2358, 0.6145], ["O", 0.8641, 0.0369, 0.8779], ["O", 0.3656, 0.7003, 0.4079], ["Ta", 0.0146, 0.0129, 0.4428], ["O", 0.839, 0.1788, 0.0632], ["O", 0.7712, 0.402, 0.0725], ["O", 0.2742, 0.0379, 0.6981], ["O", 0.9582, 0.1789, 0.5021], ["Ta", 0.8963, 0.7648, 0.0659], ["O", 0.0772, 0.1111, 0.0637], ["O", 0.2476, 0.4973, 0.7723], ["Ta", 0.783, 0.1644, 0.4701], ["O", 0.243, 0.3191, 0.1838], ["O", 0.2736, 0.0925, 0.1829], ["Ta", 0.5863, 0.8088, 0.14], ["O", 0.9533, 0.7515, 0.2253], ["O", 0.0916, 0.1147, 0.3313], ["Ta", 0.7363, 0.058, 0.9947], ["O", 0.4525, 0.8791, 0.7804], ["O", 0.852, 0.9893, 0.4398], ["O", 0.7981, 0.2853, 0.7903], ["Ta", 0.9973, 0.9986, 0.9653], ["O", 0.9653, 0.4024, 0.4567], ["Si", 0.8461, 0.6785, 0.5282], ["O", 0.6471, 0.0762, 0.4333], ["O", 0.483, 0.696, 0.2114], ["O", 0.3444, 0.5258, 0.1026], ["O", 0.0766, 0.9925, 0.5917], ["O", 0.5922, 0.2657, 0.6878], ["O", 0.1591, 0.4921, 0.9877], ["Ta", 0.4937, 0.7119, 0.8243], ["O", 0.7308, 0.7353, 0.1107], ["O", 0.5339, 0.888, 0.5334], ["O", 0.272, 0.7455, 0.129], ["Ta", 0.8446, 0.2989, 0.1826], ["Si", 0.03, 0.5289, 0.9481], ["O", 0.161, 0.6471, 0.6232], ["O", 0.6227, 0.1645, 0.0781], ["Ta", 0.6652, 0.9103, 0.4429], ["Si", 0.1262, 0.5489, 0.7196], ["O", 0.6389, 0.8661, 0.2917], ["Ta", 0.1341, 0.1941, 0.1932], ["O", 0.4219, 0.134, 0.9711], ["O", 0.6576, 0.1131, 0.8522], ["Ta", 0.063, 0.3114, 0.5575], ["O", 0.808, 0.4268, 0.293], ["O", 0.7601, 0.1217, 0.634], ["Ta", 0.5167, 0.2704, 0.012], ["O", 0.0432, 0.5977, 0.8225], ["O", 0.8059, 0.1922, 0.3029], ["O", 0.4712, 0.0964, 0.6039], ["O", 0.0598, 0.4369, 0.6619], ["O", 0.7563, 0.7824, 0.4953], ["Ta", 0.3259, 0.6458, 0.2563], ["Si", 0.7019, 0.1911, 0.7421], ["O", 0.9665, 0.6918, 0.4532], ["Ta", 0.3164, 0.5012, 0.9229], ["O", 0.1588, 0.6658, 0.3126], ["Si", 0.1367, 0.0641, 0.7031], ["O", 0.8621, 0.9452, 0.0731], ["Ta", 0.3152, 0.672, 0.5623], ["Si", 0.3372, 0.367, 0.5381], ["O", 0.0893, 0.0205, 0.8276], ["Si", 0.3527, 0.409, 0.1869], ["Si", 0.039, 0.7378, 0.3375], ["Ta", 0.3668, 0.022, 0.0743], ["O", 0.0692, 0.8751, 0.3743], ["O", 0.3339, 0.5058, 0.5411], ["O", 0.7709, 0.5463, 0.8342], ["O", 0.4644, 0.9389, 0.1668], ["Si", 0.7888, 0.6834, 0.7958], ["O", 0.7906, 0.5532, 0.4932], ["O", 0.8447, 0.7573, 0.8995], ["Ta", 0.7848, 0.4023, 0.9067], ["O", 0.374, 0.3529, 0.9438], ["O", 0.4556, 0.3028, 0.4852], ["O", 0.1047, 0.1996, 0.6764], ["O", 0.8564, 0.6871, 0.6705], ["Si", 0.8281, 0.4326, 0.431], ["O", 0.4724, 0.3385, 0.1577], ["O", 0.4351, 0.6743, 0.6727], ["O", 0.0078, 0.3052, 0.1903], ["O", 0.3003, 0.8423, 0.574], ["O", 0.4759, 0.5598, 0.8794], ["O", 0.7549, 0.3253, 0.4929], ["O", 0.4716, 0.7735, 0.9951], ["O", 0.651, 0.7261, 0.7865], ["O", 0.2867, 0.9134, 0.9815], ["O", 0.6168, 0.3558, 0.9185], ["O", 0.2094, 0.3223, 0.485], ["O", 0.2991, 0.691, 0.8955], ["O", 0.0382, 0.8449, 0.9994]]}, "structure_after_r2scan": {"lattice_angstrom": [[11.39, -0.031, 0.297], [-0.031, 11.597, 0.118], [0.297, 0.118, 11.481]], "sites_fractional": [["O", 0.6322, 0.9328, 0.0247], ["Si", 0.3371, 0.7888, 0.0072], ["Ta", 0.4078, 0.9436, 0.6423], ["O", 0.9477, 0.6096, 0.0369], ["O", 0.3408, 0.4832, 0.3074], ["O", 0.3571, 0.2957, 0.6744], ["O", 0.9488, 0.4087, 0.9321], ["Si", 0.4791, 0.2313, 0.6257], ["O", 0.8684, 0.0543, 0.8855], ["O", 0.3549, 0.6955, 0.4086], ["Ta", 0.0198, 0.0109, 0.4315], ["O", 0.7899, 0.1833, 0.0818], ["O", 0.7639, 0.4079, 0.0811], ["O", 0.2713, 0.0346, 0.68], ["O", 0.9673, 0.1759, 0.4912], ["Ta", 0.8934, 0.7628, 0.065], ["O", 0.0796, 0.102, 0.0498], ["O", 0.2516, 0.5121, 0.7763], ["Ta", 0.7909, 0.164, 0.4777], ["O", 0.2275, 0.3272, 0.1877], ["O", 0.2894, 0.111, 0.152], ["Ta", 0.5794, 0.8096, 0.1444], ["O", 0.9494, 0.7503, 0.2219], ["O", 0.0985, 0.1103, 0.3129], ["Ta", 0.7342, 0.0587, 0.9961], ["O", 0.4548, 0.876, 0.7774], ["O", 0.8569, 0.9884, 0.4372], ["O", 0.7976, 0.3005, 0.7909], ["Ta", 0.0017, 0.9922, 0.9601], ["O", 0.973, 0.404, 0.4711], ["Si", 0.8427, 0.6778, 0.5292], ["O", 0.6568, 0.0727, 0.4473], ["O", 0.4835, 0.6914, 0.2155], ["O", 0.3338, 0.5309, 0.1054], ["O", 0.0783, 0.986, 0.5776], ["O", 0.591, 0.2691, 0.6967], ["O", 0.1508, 0.5032, 0.991], ["Ta", 0.4966, 0.7114, 0.8208], ["O", 0.7287, 0.7391, 0.1095], ["O", 0.5304, 0.8879, 0.5249], ["O", 0.2793, 0.7509, 0.1317], ["Ta", 0.8394, 0.306, 0.1882], ["Si", 0.0217, 0.5277, 0.949], ["O", 0.1606, 0.6367, 0.6168], ["O", 0.5541, 0.1374, 0.0838], ["Ta", 0.6703, 0.9092, 0.4384], ["Si", 0.1275, 0.5427, 0.7197], ["O", 0.6452, 0.8717, 0.2884], ["Ta", 0.1387, 0.1895, 0.1739], ["O", 0.4093, 0.147, 0.9326], ["O", 0.66, 0.1257, 0.8619], ["Ta", 0.0697, 0.306, 0.5615], ["O", 0.8279, 0.4288, 0.3015], ["O", 0.7669, 0.132, 0.6438], ["Ta", 0.4932, 0.2721, 0.9985], ["O", 0.0362, 0.5901, 0.819], ["O", 0.8039, 0.2002, 0.3113], ["O", 0.4818, 0.0935, 0.6202], ["O", 0.0763, 0.4227, 0.6708], ["O", 0.7513, 0.7785, 0.4965], ["Ta", 0.3195, 0.6443, 0.2561], ["Si", 0.7045, 0.2041, 0.7487], ["O", 0.9634, 0.6947, 0.4498], ["Ta", 0.3122, 0.5158, 0.9272], ["O", 0.1518, 0.6636, 0.3058], ["Si", 0.1326, 0.0517, 0.6898], ["O", 0.8583, 0.9439, 0.0666], ["Ta", 0.3215, 0.6648, 0.5667], ["Si", 0.346, 0.3621, 0.5457], ["O", 0.0835, 0.9969, 0.812], ["Si", 0.3415, 0.4118, 0.1877], ["Si", 0.0347, 0.7396, 0.3303], ["Ta", 0.4071, 0.0376, 0.0654], ["O", 0.069, 0.8747, 0.3602], ["O", 0.3462, 0.4992, 0.5465], ["O", 0.7743, 0.5542, 0.8469], ["O", 0.4581, 0.9273, 0.1746], ["Si", 0.794, 0.6884, 0.7991], ["O", 0.793, 0.5506, 0.4997], ["O", 0.8527, 0.7644, 0.8946], ["Ta", 0.7815, 0.4086, 0.9143], ["O", 0.3605, 0.3646, 0.9467], ["O", 0.4657, 0.2964, 0.4948], ["O", 0.0951, 0.1858, 0.6739], ["O", 0.858, 0.6866, 0.6691], ["Si", 0.8372, 0.4318, 0.4411], ["O", 0.4569, 0.3391, 0.1489], ["O", 0.4454, 0.6701, 0.6724], ["O", 0.0007, 0.2881, 0.1669], ["O", 0.305, 0.83, 0.5868], ["O", 0.4765, 0.5609, 0.8803], ["O", 0.7612, 0.3233, 0.5003], ["O", 0.4838, 0.7687, 0.9957], ["O", 0.6574, 0.7301, 0.788], ["O", 0.3188, 0.9254, 0.9838], ["O", 0.616, 0.3543, 0.9257], ["O", 0.2203, 0.3176, 0.4911], ["O", 0.3077, 0.7023, 0.9025], ["O", 0.0412, 0.842, 0.0036]]}, "run_times": ["r²SCAN and HSE06 on the channel's crystal in our DFT code (8 atoms): 8 s on 16 vCPUs (Intel Xeon).", "melt, quench and vibrations of the glass with PET-MAD, 6 runs (99 atoms): 1,942 to 2,043 s each on 4 vCPUs (AMD EPYC).", "r²SCAN relaxation of the glass in our DFT code, 6 runs (99 atoms): 217 to 488 s each on 16 vCPUs (AMD EPYC, Intel Xeon).", "levels of the glass in our DFT code, once with HSE06 and twice with dielectric-dependent PBE0, 6 runs (99 atoms): 219 to 528 s each on 16 vCPUs (AMD EPYC, Intel Xeon).", "melt and quench of the insulator on the channel with PET-MAD, 10 runs (279 atoms): 925 to 2,031 s each on 16 vCPUs (AMD EPYC, Intel Xeon).", "r²SCAN relaxation of the stack in our DFT code, 10 runs (375 atoms): 217 to 557 s each on 16 vCPUs (AMD EPYC, Intel Xeon)."]}